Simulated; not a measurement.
{"formula": "Ca2AuZn2", "space_group": "C2/m", "property": "Bader charges", "method": {"name": "r²SCAN, with Bader's analysis of the density", "program": "our DFT code", "known_error": "In our tests on over 100 crystals, our DFT code's and VASP's mean charges of an element differed by 0.01 e in the median, and by about 0.3 e at most, in perchlorates, where our DFT code's match a calculation with all the electrons."}, "notes": ["Sites are numbered by element in the order of the structure's list, and are given only where an element's atoms differ by 0.05 e or more.", "A Bader charge is not an oxidation state: in a salt it's usually smaller, and in an alloy it also counts how the atoms share the space.", "Our own script averages the atoms' charges, and gives any maximum of the density on a bond between two like atoms of a non-metal or metalloid to those atoms.", "Electrons between the atoms, as in an electride, count as an atom's unless the density has a maximum there.", "The values leave out spin–orbit coupling."], "values": {"mean_charges_e": {"Ca": 1.36, "Au": -1.46, "Zn": -0.63}, "charges_of_unlike_sites_e": {"Zn1": -0.21, "Zn2": -1.06}, "mean_basin_volumes_Å3": {"Ca": 15.5, "Au": 31.7, "Zn": 26.6}}, "structure": {"cell": {"a": 10.693, "b": 4.402, "c": 10.983, "beta": 116.19}, "sites": [["Ca", "4i", 0.0141, 0, 0.3365], ["Ca", "4i", 0.1985, 0, 0.1173], ["Au", "4i", 0.2788, 0, 0.6611], ["Zn", "4i", 0.3586, 0, 0.4449], ["Zn", "4i", 0.4903, 0, 0.11]], "relaxed_in": "r²SCAN", "starting_structure": "a calculated one from the Alexandria database"}, "ground_state": {"method": "r²SCAN", "program": "our DFT code", "energy_above_hull_meV_per_atom": 40, "magnetic_order": "none"}, "run_times": {"this_property": ["Our DFT code, r²SCAN single point with Bader charges (10 atoms, 450 k-points): 14 s on 16 vCPUs (AMD EPYC)."]}}